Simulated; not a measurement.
{"formula": "Ti2Rh3", "space_group": "I4/mmm", "property": "electric field gradients and quadrupole couplings", "method": {"name": "r²SCAN", "program": "dft", "known_error": "In our tests on 74 crystals, 83 quadrupole couplings of various elements lay typically 10% from the measured ones, and within 25% four times in five, though small ones can be far off."}, "notes": ["The gradients are for atoms at rest. Vzz is the tensor's principal value of largest size. A coupling is the size of eQVzz/h, for the isotope's tabulated quadrupole moment Q (Stone, IAEA, INDC(NDS)-0833, 2021). A site's number counts its element's sites in the structure's order."], "caution": "Some of these results are doubtful; see the notes after them.", "structure": {"cell": {"a": 3.114, "c": 15.12}, "sites": [["Ti", "4e", 0, 0, 0.3931], ["Rh", "2a", 0, 0, 0], ["Rh", "4e", 0, 0, 0.1876]], "relaxed_in": "r²SCAN", "starting_structure": "a calculated one from the Alexandria database"}, "values": {"sites": {"Ti": {"Vzz_1e21_V_per_m2": 1.78, "asymmetry": 0.0, "Vzz_axis": "along c", "isotope": "49Ti", "quadrupole_coupling_size_MHz": 10.6, "highest_NQR_line_MHz": 2.28}, "Rh1": {"Vzz_1e21_V_per_m2": -2.76, "asymmetry": 0.0}, "Rh2": {"Vzz_1e21_V_per_m2": -7.27, "asymmetry": 0.0}}}, "ground_state": {"method": "r²SCAN", "program": "dft", "energy_above_hull_meV_per_atom": 81, "magnetic_order": "none"}, "notes_on_the_results": {"notes": ["At Rh1 and Rh2, a coarser mesh of k-points may change the gradient by up to a quarter, or by 0.04 × 10²¹ V/m² where it is small."]}, "run_times": {"this_property": ["r²SCAN single point with electric field gradients, 2 runs (5 atoms): 23 s (2,700 k-points) and 27 s (5,400 k-points) on 4 vCPUs."]}}